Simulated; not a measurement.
{"formula": "Ca2MgSbN", "space_group": "P4/mmm", "property": "Seebeck coefficient against doping and temperature", "of": {"carriers": "electrons"}, "method": {"name": "Boltzmann equation at a constant relaxation time, on r²SCAN's bands with spin–orbit coupling", "program": "The DFT code and BoltzTraP2 26.3.1", "known_error": "In our tests on six undoped semimetals at 300 K, it had the wrong sign in four, and missed the measured coefficients by 9 to 177 μV/K. In later tests with the DFT code on ScAs and WSi₂, whose bands overlap by over 1 eV, it had the right signs, and missed their small coefficients by up to 7 μV/K. In our tests on 18 doped crystals with gaps under 1 eV in r²SCAN, it missed 76 measured coefficients by 24 μV/K in the median, and nine in ten by under 100."}, "notes": ["BoltzTraP2 interpolated the bands from 211 k-points that symmetry leaves distinct, and misses further points near the edges by about 1 meV.", "Each mass is that of one parabolic band with as many electrons and the same conductivity or Seebeck coefficient. Those are of the electrons alone, and count the undoped crystal's own among them.", "The values without an axis are for grains of all orientations side by side.", "While one sign of carrier conducts, the coefficient depends on how the relaxation time changes with energy, and not on its length. The second set of values has scattering in proportion to the density of states, which in doped crystals missed measurements by more, nearly always falling short, and sometimes had the wrong sign.", "Doping only moves the Fermi level in the static crystal's bands, which is crude at 10²¹ per cm³. Phonon drag and polarons are left out, and whether the crystal can be so doped or so heated isn't calculated."], "caution": "Some of these results are doubtful; see the notes after them.", "structure": {"cell": {"a": 4.897, "c": 4.31}, "sites": [["Ca", "2e", 0, 0.5, 0.5], ["Mg", "1a", 0, 0, 0], ["Sb", "1c", 0.5, 0.5, 0], ["N", "1b", 0, 0, 0.5]], "relaxed_in": "r²SCAN", "starting_structure": "a calculated one from the Alexandria database"}, "values": {"net_doping_per_cm3": [1e+18, 1e+19, 1e+20, 1e+21], "seebeck_coefficient_microvolt_per_K": {"300 K": [2, -126, -41, null], "600 K": [22, -41, -82, null], "900 K": [18, -12, -106, null]}, "seebeck_coefficient_with_scattering_by_density_of_states_microvolt_per_K": {"300 K": [-43, -48, -18, null], "600 K": [-10, -38, -40, null], "900 K": [-12, -25, -50, null]}, "seebeck_coefficient_by_axis_microvolt_per_K": {"a": {"300 K": [-101, -140, -37, null], "600 K": [-82, -118, -76, null], "900 K": [-78, -97, -107, null]}, "c": {"300 K": [136, -89, -50, null], "600 K": [127, 67, -94, null], "900 K": [108, 82, -103, null]}}, "conductivity_over_relaxation_time_1e18_per_ohm_m_s": {"300 K": [0.79, 1.4, 9.3, null], "600 K": [2.5, 2.6, 9.0, null], "900 K": [4.6, 4.6, 9.0, null]}, "conductivity_over_relaxation_time_by_axis_1e18_per_ohm_m_s": {"a": {"300 K": [0.67, 1.6, 9.6, null], "600 K": [1.9, 2.3, 9.2, null], "900 K": [3.3, 3.6, 8.8, null]}, "c": {"300 K": [1.0, 1.2, 8.8, null], "600 K": [3.8, 3.3, 8.7, null], "900 K": [7.1, 6.6, 9.3, null]}}, "undoped_seebeck_coefficient_microvolt_per_K": {"300 K": 40, "600 K": 30, "900 K": 21}, "undoped_seebeck_coefficient_with_scattering_by_density_of_states_microvolt_per_K": {"300 K": -32, "600 K": -7, "900 K": -10}, "undoped_seebeck_coefficient_by_axis_microvolt_per_K": {"a": {"300 K": -73, "600 K": -77, "900 K": -76}, "c": {"300 K": 164, "600 K": 132, "900 K": 110}}, "undoped_conductivity_over_relaxation_time_1e18_per_ohm_m_s": {"300 K": 0.8, "600 K": 2.6, "900 K": 4.6}, "undoped_conductivity_over_relaxation_time_by_axis_1e18_per_ohm_m_s": {"a": {"300 K": 0.63, "600 K": 1.9, "900 K": 3.3}, "c": {"300 K": 1.1, "600 K": 3.9, "900 K": 7.2}}, "undoped_carriers_of_each_sign_per_cm3": {"300 K": 2.3e+18, "600 K": 1e+19, "900 K": 2.2e+19}, "fermi_level_above_the_conduction_band_bottom_eV": {"300 K": [0.01, 0.06, 0.22, null], "600 K": [0.01, 0.04, 0.21, null], "900 K": [0.02, 0.03, 0.19, null]}, "conductivity_mass_in_electron_masses": {"300 K": [0.18, 0.21, 0.3, null], "600 K": [0.25, 0.26, 0.31, null], "900 K": [0.29, 0.29, 0.33, null]}, "seebeck_mass_in_electron_masses": {"300 K": [0.25, 0.3, 0.3, null], "600 K": [0.32, 0.32, 0.32, null], "900 K": [0.33, 0.33, 0.34, null]}, "highest_power_factor_over_relaxation_time_1e10_W_per_m_K2_s": {"300 K": 3.3, "600 K": 7.4, "900 K": 16}, "doping_at_that_power_factor_per_cm3": {"300 K": 3e+19, "600 K": 4e+20, "900 K": 5e+20}, "seebeck_coefficient_at_that_power_factor_microvolt_per_K": {"300 K": -104, "600 K": -51, "900 K": -73}, "with_a_coefficient_of_at_least_100_microvolt_per_K": {"highest_power_factor_over_relaxation_time_1e10_W_per_m_K2_s": {"600 K": 6.2, "900 K": 11}, "doping_at_that_power_factor_per_cm3": {"600 K": 6e+19, "900 K": 1e+20}, "seebeck_coefficient_at_that_power_factor_microvolt_per_K": {"600 K": -100, "900 K": -100}}, "gap_of_these_bands_eV": 0.03}, "ground_state": {"method": "r²SCAN", "program": "dft", "energy_above_hull_meV_per_atom": 34, "magnetic_order": "none"}, "notes_on_the_results": {"notes": ["The undoped crystal's own electrons and holes change the coefficient by 10 μV/K or more up to 10¹⁹ per cm³ at 300 K, up to 10¹⁹ at 600 K and up to 10²⁰ at 900 K, and the second set's often at heavier doping and lower temperature too. Those values, of which some even have their sign reversed, hang on the gap, and on giving electrons and holes the same relaxation time. r²SCAN usually makes a gap too narrow. HSE06 gives these bands a gap of 0.05 eV.", "The bands have a gap of 0.03 eV, against a gap or overlap of under 0.05 eV without spin–orbit coupling. A narrow gap or an overlap can change much with the method, and these results with it.", "Within 0.3 eV of their bottom, the conduction bands have minima at a point near k = (0, 0, 0.07) (2 valleys). Here k is in the reciprocal axes of the conventional cell. Valleys with a barrier of under 15 meV between them count as one.", "If the real crystal has a gap, even HSE06 may leave it too narrow or closed, since the structure was relaxed without one, which can move the bonds that set it.", "The undoped values hang on the gap, and the coefficient above all on the assumption that electrons and holes have the same relaxation time. At 300, 600 and 900 K the two sets disagree even in its sign, so the bands alone don't settle it.", "A null Seebeck coefficient at one doping is where the Fermi level would lie over 0.5 eV beyond the gap, which wasn't calculated.", "The highest power factor is sought among the dopings of 10¹⁷ to 10²¹ per cm³ that give the coefficient the carriers' own sign, and leave the Fermi level within 0.5 eV of the gap. At 600 and 900 K it is still rising at one of those limits. At 600 and 900 K its coefficient is under 100 μV/K in size, so the carriers' own conduction of heat would leave a poor thermoelectric.", "The remaining notes are on the crystal's structure and ground state.", "The ground state's bands, in r²SCAN, touch or overlap only slightly, and that functional can close a real gap."]}, "run_times": {"this_property": ["r²SCAN+SOC single point with band energies, 2 runs (5 atoms, 180 k-points): 17 s (bands at 48 k-points) and 18 s (bands at 41 k-points) on 4 vCPUs.", "r²SCAN+SOC single point with band energies, 2 runs (5 atoms, 180 k-points): 7 s (bands at 69 k-points) and 13 s (bands at 81 k-points) on 16 vCPUs (AMD EPYC).", "BoltzTraP2, band interpolation and Boltzmann transport (5 atoms, 4 bands, 211 irreducible k-points): 9 s on 4 vCPUs (Intel Xeon).", "BoltzTraP2, band interpolation and search for valleys (5 atoms, 4 bands, 211 irreducible k-points): 10 s on 4 vCPUs (Intel Xeon).", "Together these used 8.9 vCPU-minutes."]}}